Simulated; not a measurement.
{"material": "amorphous B₄₆Ca₂₃Al₁₉Si₁₂ oxide", "family": "silicate glasses and oxynitrides", "design": {"base": "B", "second": "Ca", "second_percent": 23, "third": "Si", "third_percent": 12, "fourth": "Al", "fourth_percent": 19, "nitrogen": 0}, "nominal_atomic_percent": {"Al": 7.77, "B": 18.81, "Ca": 9.41, "O": 59.1, "Si": 4.91}, "method": "One cell of this glass, which learned potentials quenched from the melt and DFT then relaxed. One cell's values scatter about the glass's. Springs kept the hot anions from pairing. So fast a quench leaves more disorder than a real glass has, and the composition may really crystallise or unmix. VASP then calculated the cells in r²SCAN+rVV10 at one k-point, without spin. A cell counts as relaxed if no force is over 0.15 eV/Å. A learned potential proposes how the ions follow a strain or a field, and directions in which it slides are pinned. That can leave one cell's modulus a fifth too high. The moduli are Voigt's averages, an upper bound. Neighbours are counted within 1.32 times the cation's usual distance to its three nearest anions, and their means are over the cations. The mean bond length averages each kind of bond's median. The formation energy is from the elements' crystals and molecules, whose runs had their own cutoff and k-meshes, with no correction. The electrons' responses are plain r²SCAN's. The spectrum is of independent electrons on a finer mesh, with the empty bands raised by HSE06's shift. Tauc's line is fitted where α is 30,000 to 200,000 per cm, and no gap is given where it ends well below the cells' lowest transitions. The index is at 633 nm, from ε∞ in a finite field, with that spectrum's dispersion.", "check_against_measurements": {"summary": "Against measurements on dense films and bulk glasses of oxides and oxynitrides, this method's mean error, and its root-mean-square error in a change, were: density 1% low and 5% (45 cases); Young's modulus 18% low and 21% (29 cases); index 1% high and 3% (34 cases); dielectric constant κ 3% low and 37% (76 cases); Tauc gap 13% low and 23% (31 cases, and 1 with no value). Over amorphous materials of all sorts, they were 1% high and 2% for 50 bond lengths, and 1% high and 13% for 53 coordination numbers. No formation energy or thermal conductivity was compared.", "properties": {"density": {"bar": "met", "least_change_taken_as_resolved": "12%"}, "Young's modulus": {"bar": "missed, with an error in a change of 21% (23% among films), against a bar of 11% and 64% for predicting no change", "least_change_taken_as_resolved": "26%"}, "refractive index": {"bar": "missed, with an error in a change of 4.1% among films, against a bar of 3.5% and 19% for predicting no change", "least_change_taken_as_resolved": "7%"}, "dielectric constant κ": {"bar": "missed, with an error in a change of 37% (45% among films), against a bar of 15% and 90% for predicting no change", "least_change_taken_as_resolved": "57%"}, "Tauc gap": {"bar": "missed, with an error in a change of 23%, against a bar of 9% and 39% for predicting no change", "least_change_taken_as_resolved": "26%"}, "mean bond length": {"bar": "missed, with an error in a change of 2.7% among films, against a bar of 2% and 22% for predicting no change", "least_change_taken_as_resolved": "4%"}, "mean coordination number": {"bar": "missed, with an error in a change of 13% (15% among films), against a bar of 10% and 69% for predicting no change", "least_change_taken_as_resolved": "17%"}}}, "atoms_in_the_cell": {"Al": 8, "B": 20, "Ca": 9, "O": 61, "Si": 5}, "density_g_per_cm3": 2.666, "youngs_modulus_gpa": 86.148, "mean_coordination": 4.262, "mean_bond_length_angstrom": 1.829, "formation_energy_ev_per_atom": -2.934, "static_dielectric_constant": 7.02, "refractive_index": 1.616, "tauc_gap_ev": 6.78, "bulk_modulus_gpa": 68.611, "shear_modulus_gpa": 33.372, "electronic_dielectric_constant": 2.576, "hse06_gap_between_levels_at_gamma_ev": 5.595, "failures": [], "structure_from_the_learned_potential": {"cubic_cell_side_angstrom": 10.594, "positions_angstrom": {"Al": [[5.183, 6.177, 7.305], [8.053, 8.715, 2.006], [8.527, 0.696, 4.442], [5.552, 2.02, 4.832], [9.908, 8.975, 4.218], [5.775, 5.148, 4.328], [10.234, 7.654, 8.262], [8.86, 1.45, 10.576]], "B": [[8.089, 7.093, 4.174], [10.319, 2.193, 2.474], [7.896, 6.096, 0.834], [1.871, 10.387, 3.948], [8.238, 4.681, 5.004], [8.805, 9.822, 6.94], [1.185, 4.308, 5.201], [8.029, 5.875, 8.102], [5.813, 4.794, 0.583], [2.219, 7.073, 1.152], [9.768, 2.916, 4.892], [4.4, 7.015, 2.307], [4.574, 8.809, 6.449], [8.679, 3.515, 8.79], [1.223, 5.618, 7.366], [6.591, 10.541, 0.279], [10.012, 10.477, 8.842], [1.76, 3.476, 3.05], [7.737, 2.807, 6.523], [3.365, 1.504, 2.635]], "Ca": [[0.583, 10.01, 1.322], [3.647, 9.212, 0.166], [3.122, 3.477, 7.6], [6.18, 2.086, 2.102], [6.905, 8.236, 8.993], [6.094, 1.122, 8.277], [3.058, 6.546, 4.532], [5.5, 9.527, 3.555], [0.629, 4.193, 10.465]], "O": [[7.101, 4.975, 1.01], [6.831, 0.872, 4.127], [4.459, 2.414, 9.161], [5.102, 7.964, 7.409], [0.391, 3.287, 5.584], [10.37, 7.716, 9.949], [4.836, 5.476, 5.767], [9.21, 10.0, 5.636], [0.698, 3.127, 2.199], [7.743, 4.236, 6.161], [9.769, 8.165, 1.847], [2.015, 2.317, 9.894], [6.929, 10.003, 1.483], [8.629, 7.084, 7.842], [2.87, 6.995, 10.324], [1.921, 8.396, 1.37], [2.355, 0.066, 5.19], [4.434, 10.18, 6.827], [8.931, 10.015, 3.185], [9.233, 3.023, 9.939], [1.876, 10.255, 9.868], [9.237, 5.773, 0.813], [9.195, 4.102, 4.278], [6.484, 2.217, 6.353], [1.198, 4.729, 8.34], [4.242, 8.426, 5.21], [7.109, 1.244, 0.029], [5.181, 5.861, 0.015], [8.824, 4.861, 8.571], [5.091, 6.245, 3.211], [7.513, 7.403, 0.696], [3.932, 5.52, 8.35], [1.799, 5.164, 6.095], [4.028, 2.043, 5.872], [1.588, 4.561, 3.907], [5.245, 3.57, 0.715], [5.911, 3.492, 3.899], [6.675, 5.889, 8.167], [7.639, 9.985, 7.506], [9.318, 10.42, 9.994], [3.133, 6.466, 2.118], [3.739, 1.615, 1.168], [4.74, 8.242, 1.906], [2.237, 0.476, 2.796], [9.332, 7.369, 4.613], [9.94, 9.435, 7.854], [9.954, 1.883, 3.776], [0.947, 9.393, 3.855], [0.109, 1.008, 8.523], [9.745, 1.511, 1.473], [0.861, 6.919, 7.314], [8.072, 2.639, 7.958], [7.318, 7.931, 3.448], [2.896, 2.819, 3.096], [7.53, 5.814, 4.484], [4.521, 1.101, 3.378], [2.452, 1.123, 7.599], [1.034, 6.184, 1.127], [3.028, 4.331, 10.562], [5.785, 9.978, 9.949], [8.813, 2.133, 5.674]], "Si": [[3.701, 5.689, 9.946], [3.758, 2.787, 10.566], [10.293, 7.041, 0.8], [3.313, 0.678, 6.302], [1.685, 0.988, 9.037]]}}, "structure_relaxed_by_dft": {"cubic_cell_side_angstrom": 10.594, "positions_angstrom": {"Al": [[5.175, 6.172, 7.304], [8.054, 8.722, 1.994], [8.531, 0.702, 4.43], [5.55, 2.02, 4.831], [9.903, 8.976, 4.212], [5.776, 5.148, 4.328], [10.239, 7.665, 8.259], [8.856, 1.448, 10.583]], "B": [[8.104, 7.081, 4.164], [10.329, 2.193, 2.466], [7.895, 6.105, 0.823], [1.866, 10.393, 3.949], [8.25, 4.684, 5.018], [8.787, 9.818, 6.934], [1.206, 4.299, 5.203], [8.03, 5.872, 8.097], [5.81, 4.796, 0.584], [2.223, 7.071, 1.16], [9.79, 2.906, 4.902], [4.407, 7.022, 2.317], [4.564, 8.809, 6.451], [8.679, 3.511, 8.797], [1.229, 5.621, 7.376], [6.585, 10.539, 0.274], [10.002, 10.473, 8.849], [1.77, 3.49, 3.041], [7.741, 2.793, 6.528], [3.364, 1.5, 2.635]], "Ca": [[0.573, 10.005, 1.331], [3.635, 9.222, 0.175], [3.13, 3.475, 7.597], [6.174, 2.082, 2.103], [6.888, 8.23, 8.988], [6.104, 1.131, 8.285], [3.05, 6.552, 4.534], [5.524, 9.53, 3.566], [0.627, 4.19, 10.471]], "O": [[7.098, 4.985, 1.02], [6.835, 0.882, 4.12], [4.464, 2.425, 9.156], [5.087, 7.959, 7.413], [0.433, 3.253, 5.575], [10.389, 7.73, 9.947], [4.831, 5.479, 5.763], [9.179, 9.984, 5.624], [0.7, 3.139, 2.201], [7.745, 4.23, 6.17], [9.768, 8.163, 1.843], [2.024, 2.32, 9.903], [6.925, 10.007, 1.482], [8.638, 7.084, 7.844], [2.876, 7.007, 10.331], [1.918, 8.397, 1.383], [2.335, 0.08, 5.198], [4.423, 10.18, 6.828], [8.932, 10.02, 3.175], [9.23, 3.024, 9.952], [1.86, 10.256, 9.876], [9.237, 5.781, 0.801], [9.228, 4.115, 4.305], [6.484, 2.205, 6.35], [1.203, 4.731, 8.353], [4.237, 8.428, 5.206], [7.104, 1.245, 0.024], [5.181, 5.861, 0.002], [8.818, 4.857, 8.576], [5.104, 6.254, 3.217], [7.513, 7.416, 0.678], [3.92, 5.527, 8.346], [1.802, 5.166, 6.101], [4.027, 2.046, 5.872], [1.605, 4.571, 3.909], [5.24, 3.571, 0.719], [5.919, 3.493, 3.899], [6.673, 5.891, 8.151], [7.62, 9.98, 7.505], [9.295, 10.412, 9.997], [3.139, 6.466, 2.127], [3.751, 1.612, 1.166], [4.738, 8.256, 1.919], [2.232, 0.481, 2.796], [9.354, 7.354, 4.597], [9.93, 9.442, 7.849], [9.948, 1.884, 3.765], [0.941, 9.397, 3.856], [0.099, 1.011, 8.545], [9.773, 1.501, 1.459], [0.877, 6.93, 7.321], [8.076, 2.627, 7.965], [7.333, 7.924, 3.438], [2.904, 2.822, 3.087], [7.532, 5.808, 4.489], [4.52, 1.096, 3.385], [2.446, 1.128, 7.607], [1.038, 6.18, 1.123], [3.025, 4.338, 10.569], [5.778, 9.973, 9.944], [8.821, 2.128, 5.676]], "Si": [[3.693, 5.694, 9.942], [3.758, 2.79, 10.566], [10.302, 7.045, 0.795], [3.303, 0.683, 6.306], [1.679, 0.994, 9.045]]}}, "run_times": ["melt and quench on the learned potential PET-MAD-S 1.6 (with VASP's single points, to correct its pressure), 6 runs (98 to 103 atoms): 3,271 to 8,444 s each on 4 vCPUs (AMD EPYC, Intel Xeon).", "r²SCAN+rVV10 relaxation in VASP, 6 runs (98 to 103 atoms): 330 to 1,110 s each on 16 vCPUs (AMD EPYC, Intel Xeon).", "r²SCAN response to a field in VASP, 4 runs (98 to 103 atoms): 782 to 1,691 s each on 16 vCPUs (AMD EPYC, Intel Xeon).", "r²SCAN+rVV10 force constants in VASP, 4 runs (98 to 103 atoms): 501 to 675 s each on 16 vCPUs (AMD EPYC, Intel Xeon).", "r²SCAN+rVV10 elastic constants in VASP, 6 runs (98 to 103 atoms): 415 to 1,073 s each on 16 vCPUs (AMD EPYC).", "HSE06 levels in VASP, 4 runs (98 to 103 atoms): 112 to 187 s each on 16 vCPUs (AMD EPYC, Intel Xeon).", "r²SCAN optical spectrum in VASP, 4 runs (98 to 103 atoms): 242 to 564 s each on 16 vCPUs (AMD EPYC)."]}